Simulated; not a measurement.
{"material": "amorphous Ti₀.₇La₀.₃O₁.₈₅ on GaN", "family": "amorphous insulators on GaN and silicon carbide", "design": {"channel": "GaN", "host": "Ti", "guest": "La", "share": 0.3, "nitrogen": 0}, "what": "one periodic stack of amorphous Ti₀.₇La₀.₃O₁.₈₅ and GaN(0001), with two interfaces", "formula": "Ga120La12Ti28H18N120O83", "method": "Quenched from the melt with the learned potential PET-MAD, and partly relaxed in r²SCAN with the channel's inner planes held. The barriers use this stack's line-up, HSE06 edges for the channel, and dielectric-dependent PBE0 edges for the vibrating glass. The channel is two mirrored halves, whose backs are capped with hydrogen and face each other across a gap.", "check_against_measurements": {"summary": "Barriers for holes were compared with 18 photoemission values from three groups, mostly of simple oxides on GaN. A change of insulator within one group's values was 0.63 eV off, against 1.03 eV for predicting no change, but among the metal oxides alone it was hardly better than predicting no change. Barriers for electrons failed the same check (1.6 eV off, no better than no change), and oxynitrides, the interface's own dipole and the other properties are unchecked.", "properties": {"barrier for holes": {"bar": "missed, with an error in a change of 0.63 eV, where 0.5 was allowed and predicting no change gives 1.03", "least_change_taken_as_resolved": "0.65 eV"}}, "failed": {"barrier for electrons": "an error in a change of 1.63 eV, against a bar of 0.50 and 1.60 for predicting no change"}}, "known_limit": "Against 12 measured cases on GaN and SiC, ten of this method's conduction edges were within about 0.8 eV, as often high as low. MgO's was about 3 eV too low, and that of an oxide of Al and Ti 1.5 eV too high. So a change in the barrier for electrons between insulators was no better than predicting none.", "caveats": ["By our own rule, a cell is partly crystallised if its cations' strongest Bragg peak is over half a perfect crystal's. Glassy ones have 0.15 to 0.4 of it, and some lie between.", "The hybrid's gaps of these glasses can miss those of real films by about 2 eV either way. Silica's is 9.9 eV against a measured 8.9 (Afanas'ev and Stesmans, 2000), and MgO's barriers on GaN are 2.3 eV for holes and 0.1 for electrons, against a measured 1.2 and 2.8 (Supardan and colleagues, 2019)."], "against_photoemission": "This very pair wasn't compared. In the check's TiO₂ on GaN, the insulator's conduction edge over the channel's valence edge is 0.53 eV above one group's measured value, and the barrier for holes is 0.34 eV above one group's measured value. This design may miss by another amount.", "quench_ps": 14.1, "partly_crystallised": false, "strongest_bragg_peak_of_the_cations": 0.303, "barriers_ev": {"electrons": 0.968, "holes": 0.85}, "r2scan_gap_at_one_k_point_ev": 2.372, "largest_force_left_ev_angstrom": 0.235, "structure_from_learned_potential": {"lattice_angstrom": [[9.567, 5.524, 0.0], [-9.567, 5.524, 0.0], [0.0, 0.0, 46.325]], "sites_fractional": [["Ga", 0.0007, 0.5067, 0.6039], ["Ga", 0.1692, 0.8388, 0.6075], ["Ga", 0.0132, 0.0083, 0.6072], ["Ga", 0.1708, 0.3416, 0.6072], ["Ga", 0.3324, 0.6679, 0.604], ["Ga", 0.3387, 0.1695, 0.607], ["Ga", 0.5, 0.5033, 0.6052], ["Ga", 0.6637, 0.835, 0.6029], ["Ga", 0.4977, 0.9991, 0.601], ["Ga", 0.6699, 0.3337, 0.6056], ["Ga", 0.8344, 0.6714, 0.6063], ["Ga", 0.8363, 0.17, 0.6067], ["N", 0.1686, 0.6732, 0.5917], ["N", 0.3299, 0.0021, 0.591], ["N", 0.1752, 0.1768, 0.593], ["N", 0.3342, 0.5031, 0.5909], ["N", 0.498, 0.8324, 0.5895], ["N", 0.5034, 0.3367, 0.5928], ["N", 0.6679, 0.6691, 0.5921], ["N", 0.8387, 0.0019, 0.5932], ["N", 0.6697, 0.167, 0.5911], ["N", 0.8311, 0.5027, 0.5917], ["N", 0.0026, 0.8376, 0.5924], ["N", 0.0024, 0.3383, 0.5924], ["Ga", 0.1672, 0.6683, 0.5495], ["Ga", 0.3313, 0.9999, 0.5492], ["Ga", 0.1681, 0.1684, 0.5503], ["Ga", 0.333, 0.4998, 0.5493], ["Ga", 0.4994, 0.8325, 0.5481], ["Ga", 0.5001, 0.3333, 0.5501], ["Ga", 0.6671, 0.6664, 0.5496], ["Ga", 0.8351, 0.0009, 0.5502], ["Ga", 0.6682, 0.1674, 0.5492], ["Ga", 0.8326, 0.5003, 0.5495], ["Ga", 0.0006, 0.8341, 0.5502], ["Ga", 0.0007, 0.3338, 0.55], ["N", 0.0, 0.5, 0.5358], ["N", 0.1667, 0.8333, 0.5358], ["N", 0.0, 0.0, 0.5358], ["N", 0.1667, 0.3333, 0.5358], ["N", 0.3333, 0.6667, 0.5358], ["N", 0.3333, 0.1667, 0.5358], ["N", 0.5, 0.5, 0.5358], ["N", 0.6667, 0.8333, 0.5358], ["N", 0.5, 0.0, 0.5358], ["N", 0.6667, 0.3333, 0.5358], ["N", 0.8333, 0.6667, 0.5358], ["N", 0.8333, 0.1667, 0.5358], ["Ga", 0.0, 0.5, 0.4935], ["Ga", 0.1667, 0.8333, 0.4935], ["Ga", 0.0, 0.0, 0.4935], ["Ga", 0.1667, 0.3333, 0.4935], ["Ga", 0.3333, 0.6667, 0.4935], ["Ga", 0.3333, 0.1667, 0.4935], ["Ga", 0.5, 0.5, 0.4935], ["Ga", 0.6667, 0.8333, 0.4935], ["Ga", 0.5, 0.0, 0.4935], ["Ga", 0.6667, 0.3333, 0.4935], ["Ga", 0.8333, 0.6667, 0.4935], ["Ga", 0.8333, 0.1667, 0.4935], ["N", 0.1667, 0.6667, 0.4797], ["N", 0.3333, 1.0, 0.4797], ["N", 0.1667, 0.1667, 0.4797], ["N", 0.3333, 0.5, 0.4797], ["N", 0.5, 0.8333, 0.4797], ["N", 0.5, 0.3333, 0.4797], ["N", 0.6667, 0.6667, 0.4797], ["N", 0.8333, 1.0, 0.4797], ["N", 0.6667, 0.1667, 0.4797], ["N", 0.8333, 0.5, 0.4797], ["N", 0.0, 0.8333, 0.4797], ["N", 1.0, 0.3333, 0.4797], ["Ga", 0.1667, 0.6667, 0.4375], ["Ga", 0.3333, 1.0, 0.4375], ["Ga", 0.1667, 0.1667, 0.4375], ["Ga", 0.3333, 0.5, 0.4375], ["Ga", 0.5, 0.8333, 0.4375], ["Ga", 0.5, 0.3333, 0.4375], ["Ga", 0.6667, 0.6667, 0.4375], ["Ga", 0.8333, 1.0, 0.4375], ["Ga", 0.6667, 0.1667, 0.4375], ["Ga", 0.8333, 0.5, 0.4375], ["Ga", 0.0, 0.8333, 0.4375], ["Ga", 1.0, 0.3333, 0.4375], ["N", 0.0, 0.5, 0.4237], ["N", 0.1667, 0.8333, 0.4237], ["N", 0.0, 0.0, 0.4237], ["N", 0.1667, 0.3333, 0.4237], ["N", 0.3333, 0.6667, 0.4237], ["N", 0.3333, 0.1667, 0.4237], ["N", 0.5, 0.5, 0.4237], ["N", 0.6667, 0.8333, 0.4237], ["N", 0.5, 0.0, 0.4237], ["N", 0.6667, 0.3333, 0.4237], ["N", 0.8333, 0.6667, 0.4237], ["N", 0.8333, 0.1667, 0.4237], ["Ga", 0.0, 0.5, 0.3814], ["Ga", 0.1667, 0.8333, 0.3814], ["Ga", 0.0, 0.0, 0.3814], ["Ga", 0.1667, 0.3333, 0.3814], ["Ga", 0.3333, 0.6667, 0.3814], ["Ga", 0.3333, 0.1667, 0.3814], ["Ga", 0.5, 0.5, 0.3814], ["Ga", 0.6667, 0.8333, 0.3814], ["Ga", 0.5, 0.0, 0.3814], ["Ga", 0.6667, 0.3333, 0.3814], ["Ga", 0.8333, 0.6667, 0.3814], ["Ga", 0.8333, 0.1667, 0.3814], ["N", 0.1667, 0.6667, 0.3676], ["N", 0.3333, 1.0, 0.3676], ["N", 0.1667, 0.1667, 0.3676], ["N", 0.3333, 0.5, 0.3676], ["N", 0.5, 0.8333, 0.3676], ["N", 0.5, 0.3333, 0.3676], ["N", 0.6667, 0.6667, 0.3676], ["N", 0.8333, 1.0, 0.3676], ["N", 0.6667, 0.1667, 0.3676], ["N", 0.8333, 0.5, 0.3676], ["N", 0.0, 0.8333, 0.3676], ["N", 1.0, 0.3333, 0.3676], ["H", 0.3333, 1.0, 0.3456], ["H", 0.1667, 0.1667, 0.3456], ["H", 0.3333, 0.5, 0.3456], ["H", 0.5, 0.8333, 0.3456], ["H", 0.6667, 0.6667, 0.3456], ["H", 0.6667, 0.1667, 0.3456], ["H", 0.8333, 0.5, 0.3456], ["H", 0.0, 0.8333, 0.3456], ["H", 1.0, 0.3333, 0.3456], ["Ga", 0.9953, 0.4956, 0.0012], ["Ga", 0.1683, 0.8324, 0.9997], ["Ga", 0.9952, 0.9944, 0.0011], ["Ga", 0.1632, 0.3351, 1.0], ["Ga", 0.3371, 0.6705, 0.9982], ["Ga", 0.3283, 0.1638, 0.0001], ["Ga", 0.4975, 0.4996, 0.9987], ["Ga", 0.6643, 0.8303, 0.0017], ["Ga", 0.4986, 0.9991, 0.0009], ["Ga", 0.6617, 0.3287, 0.002], ["Ga", 0.8291, 0.6588, 0.0014], ["Ga", 0.8324, 0.1639, 0.0004], ["N", 0.1661, 0.6635, 0.0123], ["N", 0.3302, 0.9991, 0.0143], ["N", 0.1621, 0.1656, 0.0129], ["N", 0.3318, 0.5013, 0.0129], ["N", 0.4992, 0.8339, 0.0148], ["N", 0.4951, 0.3324, 0.0136], ["N", 0.6647, 0.6618, 0.0141], ["N", 0.8313, 0.9975, 0.0145], ["N", 0.6664, 0.1646, 0.0142], ["N", 0.8291, 0.4943, 0.0151], ["N", 0.9984, 0.8277, 0.0141], ["N", 0.9972, 0.3311, 0.0147], ["Ga", 0.1673, 0.6665, 0.0554], ["Ga", 0.3329, 0.9999, 0.0562], ["Ga", 0.1663, 0.1668, 0.0557], ["Ga", 0.3335, 0.5008, 0.0554], ["Ga", 0.4996, 0.8332, 0.0563], ["Ga", 0.4991, 0.3337, 0.056], ["Ga", 0.6662, 0.6656, 0.0562], ["Ga", 0.8331, 0.9998, 0.0564], ["Ga", 0.6669, 0.1662, 0.0563], ["Ga", 0.8331, 0.4994, 0.0568], ["Ga", 0.0002, 0.8325, 0.0561], ["Ga", 0.9998, 0.3329, 0.0564], ["N", 0.0, 0.5, 0.0699], ["N", 0.1667, 0.8333, 0.0699], ["N", 0.0, 0.0, 0.0699], ["N", 0.1667, 0.3333, 0.0699], ["N", 0.3333, 0.6667, 0.0699], ["N", 0.3333, 0.1667, 0.0699], ["N", 0.5, 0.5, 0.0699], ["N", 0.6667, 0.8333, 0.0699], ["N", 0.5, 0.0, 0.0699], ["N", 0.6667, 0.3333, 0.0699], ["N", 0.8333, 0.6667, 0.0699], ["N", 0.8333, 0.1667, 0.0699], ["Ga", 0.0, 0.5, 0.1121], ["Ga", 0.1667, 0.8333, 0.1121], ["Ga", 0.0, 0.0, 0.1121], ["Ga", 0.1667, 0.3333, 0.1121], ["Ga", 0.3333, 0.6667, 0.1121], ["Ga", 0.3333, 0.1667, 0.1121], ["Ga", 0.5, 0.5, 0.1121], ["Ga", 0.6667, 0.8333, 0.1121], ["Ga", 0.5, 0.0, 0.1121], ["Ga", 0.6667, 0.3333, 0.1121], ["Ga", 0.8333, 0.6667, 0.1121], ["Ga", 0.8333, 0.1667, 0.1121], ["N", 0.1667, 0.6667, 0.1259], ["N", 0.3333, 1.0, 0.1259], ["N", 0.1667, 0.1667, 0.1259], ["N", 0.3333, 0.5, 0.1259], ["N", 0.5, 0.8333, 0.1259], ["N", 0.5, 0.3333, 0.1259], ["N", 0.6667, 0.6667, 0.1259], ["N", 0.8333, 1.0, 0.1259], ["N", 0.6667, 0.1667, 0.1259], ["N", 0.8333, 0.5, 0.1259], ["N", 0.0, 0.8333, 0.1259], ["N", 1.0, 0.3333, 0.1259], ["Ga", 0.1667, 0.6667, 0.1682], ["Ga", 0.3333, 1.0, 0.1682], ["Ga", 0.1667, 0.1667, 0.1682], ["Ga", 0.3333, 0.5, 0.1682], ["Ga", 0.5, 0.8333, 0.1682], ["Ga", 0.5, 0.3333, 0.1682], ["Ga", 0.6667, 0.6667, 0.1682], ["Ga", 0.8333, 1.0, 0.1682], ["Ga", 0.6667, 0.1667, 0.1682], ["Ga", 0.8333, 0.5, 0.1682], ["Ga", 0.0, 0.8333, 0.1682], ["Ga", 1.0, 0.3333, 0.1682], ["N", 0.0, 0.5, 0.182], ["N", 0.1667, 0.8333, 0.182], ["N", 0.0, 0.0, 0.182], ["N", 0.1667, 0.3333, 0.182], ["N", 0.3333, 0.6667, 0.182], ["N", 0.3333, 0.1667, 0.182], ["N", 0.5, 0.5, 0.182], ["N", 0.6667, 0.8333, 0.182], ["N", 0.5, 0.0, 0.182], ["N", 0.6667, 0.3333, 0.182], ["N", 0.8333, 0.6667, 0.182], ["N", 0.8333, 0.1667, 0.182], ["Ga", 0.0, 0.5, 0.2243], ["Ga", 0.1667, 0.8333, 0.2243], ["Ga", 0.0, 0.0, 0.2243], ["Ga", 0.1667, 0.3333, 0.2243], ["Ga", 0.3333, 0.6667, 0.2243], ["Ga", 0.3333, 0.1667, 0.2243], ["Ga", 0.5, 0.5, 0.2243], ["Ga", 0.6667, 0.8333, 0.2243], ["Ga", 0.5, 0.0, 0.2243], ["Ga", 0.6667, 0.3333, 0.2243], ["Ga", 0.8333, 0.6667, 0.2243], ["Ga", 0.8333, 0.1667, 0.2243], ["N", 0.1667, 0.6667, 0.2381], ["N", 0.3333, 1.0, 0.2381], ["N", 0.1667, 0.1667, 0.2381], ["N", 0.3333, 0.5, 0.2381], ["N", 0.5, 0.8333, 0.2381], ["N", 0.5, 0.3333, 0.2381], ["N", 0.6667, 0.6667, 0.2381], ["N", 0.8333, 1.0, 0.2381], ["N", 0.6667, 0.1667, 0.2381], ["N", 0.8333, 0.5, 0.2381], ["N", 0.0, 0.8333, 0.2381], ["N", 1.0, 0.3333, 0.2381], ["H", 0.3333, 1.0, 0.2601], ["H", 0.1667, 0.1667, 0.2601], ["H", 0.3333, 0.5, 0.2601], ["H", 0.5, 0.8333, 0.2601], ["H", 0.6667, 0.6667, 0.2601], ["H", 0.6667, 0.1667, 0.2601], ["H", 0.8333, 0.5, 0.2601], ["H", 0.0, 0.8333, 0.2601], ["H", 1.0, 0.3333, 0.2601], ["O", 0.2495, 0.208, 0.7341], ["O", 0.996, 0.5354, 0.6433], ["Ti", 0.4836, 0.0353, 0.7214], ["O", 0.4928, 0.195, 0.6985], ["O", 0.1981, 0.4494, 0.701], ["Ti", 0.3844, 0.7967, 0.833], ["Ti", 0.6417, 0.3819, 0.8364], ["O", 0.0161, 0.8085, 0.8486], ["O", 0.9647, 0.8637, 0.6976], ["O", 0.5588, 0.2352, 0.8584], ["Ti", 0.9931, 0.8065, 0.947], ["O", 0.9752, 0.3857, 0.8098], ["O", 0.072, 0.5769, 0.8644], ["O", 0.885, 0.9864, 0.8755], ["Ti", 0.6925, 0.2353, 0.775], ["Ti", 0.4065, 0.8655, 0.9332], ["La", 0.2035, 0.9181, 0.8838], ["Ti", 0.2795, 0.3972, 0.7277], ["O", 0.8535, 0.1603, 0.9608], ["O", 0.9488, 0.1565, 0.7035], ["O", 0.0111, 0.6037, 0.6981], ["O", 0.0121, 0.1958, 0.914], ["O", 0.9111, 0.6666, 0.8016], ["O", 0.5616, 0.8907, 0.9159], ["O", 0.0603, 0.2938, 0.7534], ["O", 0.5044, 0.1292, 0.759], ["La", 0.2078, 0.0658, 0.6864], ["O", 0.8521, 0.3956, 0.7592], ["Ti", 0.4785, 0.181, 0.9398], ["O", 0.3809, 0.9336, 0.8535], ["O", 0.7326, 0.8868, 0.716], ["O", 0.9389, 0.9695, 0.7534], ["Ti", 0.4874, 0.8334, 0.6627], ["O", 0.3408, 0.2852, 0.7935], ["Ti", 0.3467, 0.1854, 0.7651], ["O", 0.0504, 0.0356, 0.6466], ["O", 0.0619, 0.4589, 0.9093], ["O", 0.3326, 0.1752, 0.9598], ["O", 0.6329, 0.8444, 0.6429], ["O", 0.8865, 0.6859, 0.7476], ["O", 0.8634, 0.2513, 0.862], ["Ti", 0.8488, 0.8157, 0.7274], ["O", 0.3706, 0.5706, 0.9118], ["Ti", 0.9131, 0.4403, 0.8827], ["La", 0.9851, 0.3654, 0.6762], ["La", 0.2983, 0.3298, 0.9211], ["O", 0.953, 0.4559, 0.9617], ["O", 0.7083, 0.1655, 0.8092], ["O", 0.6654, 0.2958, 0.6452], ["O", 0.2687, 0.7496, 0.9052], ["Ti", 0.8074, 0.4468, 0.9396], ["O", 0.231, 0.5105, 0.7912], ["O", 0.8466, 0.6812, 0.6464], ["Ti", 0.0103, 0.6562, 0.8304], ["Ti", 0.3526, 0.5165, 0.6675], ["O", 0.1981, 0.3773, 0.8756], ["O", 0.2188, 0.0076, 0.7791], ["O", 0.3807, 0.7203, 0.9593], ["O", 0.7476, 0.7814, 0.8187], ["Ti", 0.9881, 0.3145, 0.9391], ["O", 0.1879, 0.3856, 0.6469], ["O", 0.1926, 0.7376, 0.8162], ["O", 0.4861, 0.0169, 0.9619], ["O", 0.5229, 0.3775, 0.7483], ["Ti", 0.9951, 0.6816, 0.663], ["Ti", 0.5277, 0.674, 0.9375], ["La", 0.675, 0.5821, 0.7817], ["Ti", 0.663, 0.8802, 0.8057], ["O", 0.4739, 0.8656, 0.7377], ["O", 0.0549, 0.1894, 0.8326], ["O", 0.1609, 0.8324, 0.9592], ["O", 0.8461, 0.6357, 0.9612], ["O", 0.1474, 0.3525, 0.9602], ["O", 0.5613, 0.0075, 0.6874], ["O", 0.6578, 0.6315, 0.7235], ["Ti", 0.905, 0.1181, 0.7409], ["O", 0.858, 0.1749, 0.646], ["O", 0.4909, 0.3039, 0.9146], ["O", 0.9737, 0.9512, 0.9619], ["O", 0.3378, 0.6328, 0.8525], ["O", 0.636, 0.7758, 0.7693], ["O", 0.7496, 0.4468, 0.7106], ["Ti", 0.5821, 0.4416, 0.7136], ["O", 0.4781, 0.5147, 0.6444], ["O", 0.5917, 0.8864, 0.8426], ["O", 0.6502, 0.3605, 0.797], ["O", 0.1839, 0.1266, 0.8827], ["La", 0.6033, 0.0679, 0.8739], ["O", 0.7531, 0.1297, 0.75], ["Ti", 0.5261, 0.1479, 0.6618], ["O", 0.3679, 0.1527, 0.6468], ["La", 0.8154, 0.9669, 0.9268], ["O", 0.6468, 0.3254, 0.9614], ["O", 0.8376, 0.0383, 0.8019], ["O", 0.4047, 0.4131, 0.6966], ["La", 0.8435, 0.9752, 0.6686], ["O", 0.8253, 0.4994, 0.8503], ["O", 0.8064, 0.3041, 0.9172], ["La", 0.0006, 0.9527, 0.8038], ["Ti", 0.8905, 0.2147, 0.8243], ["O", 0.2998, 0.9513, 0.7194], ["O", 0.6667, 0.7136, 0.911], ["O", 0.4164, 0.0316, 0.9121], ["La", 0.2952, 0.4154, 0.8286], ["O", 0.4597, 0.8348, 0.7969], ["O", 0.5708, 0.4995, 0.8373], ["O", 0.4864, 0.5173, 0.9588], ["O", 0.6602, 0.8136, 0.9626], ["La", 0.2699, 0.8195, 0.7678], ["Ti", 0.2338, 0.5727, 0.8883], ["Ti", 0.9134, 0.549, 0.733], ["O", 0.9819, 0.835, 0.9102], ["La", 0.7742, 0.7123, 0.869], ["O", 0.1501, 0.8311, 0.6484], ["Ti", 0.0454, 0.1593, 0.8742], ["Ti", 0.0697, 0.4451, 0.7739], ["O", 0.4686, 0.9755, 0.6402], ["Ti", 0.5436, 0.7465, 0.7327], ["O", 0.3996, 0.5622, 0.744], ["O", 0.4676, 0.7048, 0.6913], ["O", 0.0949, 0.5984, 0.7525], ["O", 0.3409, 0.6751, 0.6447], ["O", 0.8501, 0.5436, 0.9054]]}, "structure_after_r2scan": {"lattice_angstrom": [[9.567, 5.524, 0.0], [-9.567, 5.524, 0.0], [0.0, 0.0, 46.325]], "sites_fractional": [["Ga", 0.0027, 0.5059, 0.6038], ["Ga", 0.1704, 0.8387, 0.6074], ["Ga", 0.0131, 0.0086, 0.6082], ["Ga", 0.1735, 0.3432, 0.6072], ["Ga", 0.3352, 0.6691, 0.6045], ["Ga", 0.341, 0.1694, 0.6072], ["Ga", 0.5027, 0.5047, 0.6044], ["Ga", 0.6676, 0.8371, 0.6038], ["Ga", 0.4997, 0.9992, 0.6014], ["Ga", 0.6715, 0.3342, 0.6058], ["Ga", 0.8365, 0.6713, 0.6067], ["Ga", 0.84, 0.1724, 0.6075], ["N", 0.1707, 0.6734, 0.5918], ["N", 0.3319, 0.0019, 0.591], ["N", 0.1766, 0.1766, 0.5935], ["N", 0.3363, 0.5046, 0.5907], ["N", 0.5013, 0.833, 0.5898], ["N", 0.5051, 0.337, 0.5926], ["N", 0.6715, 0.6714, 0.5921], ["N", 0.841, 0.0043, 0.5934], ["N", 0.6719, 0.1675, 0.5914], ["N", 0.8335, 0.503, 0.5918], ["N", 0.0041, 0.8384, 0.5927], ["N", 0.005, 0.3388, 0.5922], ["Ga", 0.1676, 0.6685, 0.5497], ["Ga", 0.3315, 0.9999, 0.5494], ["Ga", 0.1682, 0.1683, 0.5507], ["Ga", 0.333, 0.5001, 0.5493], ["Ga", 0.4999, 0.8326, 0.5485], ["Ga", 0.5003, 0.3332, 0.5501], ["Ga", 0.6678, 0.6672, 0.5497], ["Ga", 0.8354, 0.0013, 0.5505], ["Ga", 0.6685, 0.1674, 0.5495], ["Ga", 0.8328, 0.5004, 0.5497], ["Ga", 0.0007, 0.8344, 0.5505], ["Ga", 0.0009, 0.3337, 0.55], ["N", 0.0, 0.5, 0.5358], ["N", 0.1667, 0.8333, 0.5358], ["N", 0.0, 0.0, 0.5358], ["N", 0.1667, 0.3333, 0.5358], ["N", 0.3333, 0.6667, 0.5358], ["N", 0.3333, 0.1667, 0.5358], ["N", 0.5, 0.5, 0.5358], ["N", 0.6667, 0.8333, 0.5358], ["N", 0.5, 0.0, 0.5358], ["N", 0.6667, 0.3333, 0.5358], ["N", 0.8333, 0.6667, 0.5358], ["N", 0.8333, 0.1667, 0.5358], ["Ga", 0.0, 0.5, 0.4935], ["Ga", 0.1667, 0.8333, 0.4935], ["Ga", 0.0, 0.0, 0.4935], ["Ga", 0.1667, 0.3333, 0.4935], ["Ga", 0.3333, 0.6667, 0.4935], ["Ga", 0.3333, 0.1667, 0.4935], ["Ga", 0.5, 0.5, 0.4935], ["Ga", 0.6667, 0.8333, 0.4935], ["Ga", 0.5, 0.0, 0.4935], ["Ga", 0.6667, 0.3333, 0.4935], ["Ga", 0.8333, 0.6667, 0.4935], ["Ga", 0.8333, 0.1667, 0.4935], ["N", 0.1667, 0.6667, 0.4797], ["N", 0.3333, 1.0, 0.4797], ["N", 0.1667, 0.1667, 0.4797], ["N", 0.3333, 0.5, 0.4797], ["N", 0.5, 0.8333, 0.4797], ["N", 0.5, 0.3333, 0.4797], ["N", 0.6667, 0.6667, 0.4797], ["N", 0.8333, 1.0, 0.4797], ["N", 0.6667, 0.1667, 0.4797], ["N", 0.8333, 0.5, 0.4797], ["N", 0.0, 0.8333, 0.4797], ["N", 1.0, 0.3333, 0.4797], ["Ga", 0.1667, 0.6667, 0.4375], ["Ga", 0.3333, 1.0, 0.4375], ["Ga", 0.1667, 0.1667, 0.4375], ["Ga", 0.3333, 0.5, 0.4375], ["Ga", 0.5, 0.8333, 0.4375], ["Ga", 0.5, 0.3333, 0.4375], ["Ga", 0.6667, 0.6667, 0.4375], ["Ga", 0.8333, 1.0, 0.4375], ["Ga", 0.6667, 0.1667, 0.4375], ["Ga", 0.8333, 0.5, 0.4375], ["Ga", 0.0, 0.8333, 0.4375], ["Ga", 1.0, 0.3333, 0.4375], ["N", 0.0, 0.5, 0.4237], ["N", 0.1667, 0.8333, 0.4237], ["N", 0.0, 0.0, 0.4237], ["N", 0.1667, 0.3333, 0.4237], ["N", 0.3333, 0.6667, 0.4237], ["N", 0.3333, 0.1667, 0.4237], ["N", 0.5, 0.5, 0.4237], ["N", 0.6667, 0.8333, 0.4237], ["N", 0.5, 0.0, 0.4237], ["N", 0.6667, 0.3333, 0.4237], ["N", 0.8333, 0.6667, 0.4237], ["N", 0.8333, 0.1667, 0.4237], ["Ga", 0.0, 0.5, 0.3814], ["Ga", 0.1667, 0.8333, 0.3814], ["Ga", 0.0, 0.0, 0.3814], ["Ga", 0.1667, 0.3333, 0.3814], ["Ga", 0.3333, 0.6667, 0.3814], ["Ga", 0.3333, 0.1667, 0.3814], ["Ga", 0.5, 0.5, 0.3814], ["Ga", 0.6667, 0.8333, 0.3814], ["Ga", 0.5, 0.0, 0.3814], ["Ga", 0.6667, 0.3333, 0.3814], ["Ga", 0.8333, 0.6667, 0.3814], ["Ga", 0.8333, 0.1667, 0.3814], ["N", 0.1667, 0.6667, 0.3676], ["N", 0.3333, 1.0, 0.3676], ["N", 0.1667, 0.1667, 0.3676], ["N", 0.3333, 0.5, 0.3676], ["N", 0.5, 0.8333, 0.3676], ["N", 0.5, 0.3333, 0.3676], ["N", 0.6667, 0.6667, 0.3676], ["N", 0.8333, 1.0, 0.3676], ["N", 0.6667, 0.1667, 0.3676], ["N", 0.8333, 0.5, 0.3676], ["N", 0.0, 0.8333, 0.3676], ["N", 1.0, 0.3333, 0.3676], ["H", 0.3333, 1.0, 0.3456], ["H", 0.1667, 0.1667, 0.3456], ["H", 0.3333, 0.5, 0.3456], ["H", 0.5, 0.8333, 0.3456], ["H", 0.6667, 0.6667, 0.3456], ["H", 0.6667, 0.1667, 0.3456], ["H", 0.8333, 0.5, 0.3456], ["H", 0.0, 0.8333, 0.3456], ["H", 1.0, 0.3333, 0.3456], ["Ga", 0.9934, 0.4935, 0.0008], ["Ga", 0.1669, 0.8309, 0.9995], ["Ga", 0.9938, 0.9928, 0.0008], ["Ga", 0.162, 0.3338, 0.9997], ["Ga", 0.3359, 0.6694, 0.9977], ["Ga", 0.3269, 0.1624, 0.9997], ["Ga", 0.4957, 0.4978, 0.9983], ["Ga", 0.6625, 0.8283, 0.001], ["Ga", 0.4972, 0.998, 0.0002], ["Ga", 0.6595, 0.327, 0.0017], ["Ga", 0.8276, 0.6572, 0.0014], ["Ga", 0.8306, 0.1619, 1.0], ["N", 0.1646, 0.662, 0.0122], ["N", 0.3291, 0.998, 0.014], ["N", 0.1609, 0.1642, 0.0127], ["N", 0.3307, 0.5003, 0.0127], ["N", 0.4981, 0.833, 0.0144], ["N", 0.4934, 0.3309, 0.0135], ["N", 0.6629, 0.6602, 0.0139], ["N", 0.8297, 0.9956, 0.0142], ["N", 0.665, 0.1633, 0.0139], ["N", 0.8275, 0.4924, 0.015], ["N", 0.9974, 0.8265, 0.014], ["N", 0.9958, 0.3293, 0.0145], ["Ga", 0.1671, 0.6663, 0.0552], ["Ga", 0.3328, 0.9998, 0.0559], ["Ga", 0.1661, 0.1667, 0.0555], ["Ga", 0.3333, 0.5007, 0.0552], ["Ga", 0.4995, 0.8333, 0.056], ["Ga", 0.4989, 0.3336, 0.0558], ["Ga", 0.6659, 0.6654, 0.056], ["Ga", 0.8328, 0.9996, 0.0561], ["Ga", 0.6667, 0.1659, 0.056], ["Ga", 0.8328, 0.4991, 0.0566], ["Ga", 0.0001, 0.8324, 0.056], ["Ga", 0.9995, 0.3326, 0.0562], ["N", 0.0, 0.5, 0.0699], ["N", 0.1667, 0.8333, 0.0699], ["N", 0.0, 0.0, 0.0699], ["N", 0.1667, 0.3333, 0.0699], ["N", 0.3333, 0.6667, 0.0699], ["N", 0.3333, 0.1667, 0.0699], ["N", 0.5, 0.5, 0.0699], ["N", 0.6667, 0.8333, 0.0699], ["N", 0.5, 0.0, 0.0699], ["N", 0.6667, 0.3333, 0.0699], ["N", 0.8333, 0.6667, 0.0699], ["N", 0.8333, 0.1667, 0.0699], ["Ga", 0.0, 0.5, 0.1121], ["Ga", 0.1667, 0.8333, 0.1121], ["Ga", 0.0, 0.0, 0.1121], ["Ga", 0.1667, 0.3333, 0.1121], ["Ga", 0.3333, 0.6667, 0.1121], ["Ga", 0.3333, 0.1667, 0.1121], ["Ga", 0.5, 0.5, 0.1121], ["Ga", 0.6667, 0.8333, 0.1121], ["Ga", 0.5, 0.0, 0.1121], ["Ga", 0.6667, 0.3333, 0.1121], ["Ga", 0.8333, 0.6667, 0.1121], ["Ga", 0.8333, 0.1667, 0.1121], ["N", 0.1667, 0.6667, 0.1259], ["N", 0.3333, 1.0, 0.1259], ["N", 0.1667, 0.1667, 0.1259], ["N", 0.3333, 0.5, 0.1259], ["N", 0.5, 0.8333, 0.1259], ["N", 0.5, 0.3333, 0.1259], ["N", 0.6667, 0.6667, 0.1259], ["N", 0.8333, 1.0, 0.1259], ["N", 0.6667, 0.1667, 0.1259], ["N", 0.8333, 0.5, 0.1259], ["N", 0.0, 0.8333, 0.1259], ["N", 1.0, 0.3333, 0.1259], ["Ga", 0.1667, 0.6667, 0.1682], ["Ga", 0.3333, 1.0, 0.1682], ["Ga", 0.1667, 0.1667, 0.1682], ["Ga", 0.3333, 0.5, 0.1682], ["Ga", 0.5, 0.8333, 0.1682], ["Ga", 0.5, 0.3333, 0.1682], ["Ga", 0.6667, 0.6667, 0.1682], ["Ga", 0.8333, 1.0, 0.1682], ["Ga", 0.6667, 0.1667, 0.1682], ["Ga", 0.8333, 0.5, 0.1682], ["Ga", 0.0, 0.8333, 0.1682], ["Ga", 1.0, 0.3333, 0.1682], ["N", 0.0, 0.5, 0.182], ["N", 0.1667, 0.8333, 0.182], ["N", 0.0, 0.0, 0.182], ["N", 0.1667, 0.3333, 0.182], ["N", 0.3333, 0.6667, 0.182], ["N", 0.3333, 0.1667, 0.182], ["N", 0.5, 0.5, 0.182], ["N", 0.6667, 0.8333, 0.182], ["N", 0.5, 0.0, 0.182], ["N", 0.6667, 0.3333, 0.182], ["N", 0.8333, 0.6667, 0.182], ["N", 0.8333, 0.1667, 0.182], ["Ga", 0.0, 0.5, 0.2243], ["Ga", 0.1667, 0.8333, 0.2243], ["Ga", 0.0, 0.0, 0.2243], ["Ga", 0.1667, 0.3333, 0.2243], ["Ga", 0.3333, 0.6667, 0.2243], ["Ga", 0.3333, 0.1667, 0.2243], ["Ga", 0.5, 0.5, 0.2243], ["Ga", 0.6667, 0.8333, 0.2243], ["Ga", 0.5, 0.0, 0.2243], ["Ga", 0.6667, 0.3333, 0.2243], ["Ga", 0.8333, 0.6667, 0.2243], ["Ga", 0.8333, 0.1667, 0.2243], ["N", 0.1667, 0.6667, 0.2381], ["N", 0.3333, 1.0, 0.2381], ["N", 0.1667, 0.1667, 0.2381], ["N", 0.3333, 0.5, 0.2381], ["N", 0.5, 0.8333, 0.2381], ["N", 0.5, 0.3333, 0.2381], ["N", 0.6667, 0.6667, 0.2381], ["N", 0.8333, 1.0, 0.2381], ["N", 0.6667, 0.1667, 0.2381], ["N", 0.8333, 0.5, 0.2381], ["N", 0.0, 0.8333, 0.2381], ["N", 1.0, 0.3333, 0.2381], ["H", 0.3333, 1.0, 0.2601], ["H", 0.1667, 0.1667, 0.2601], ["H", 0.3333, 0.5, 0.2601], ["H", 0.5, 0.8333, 0.2601], ["H", 0.6667, 0.6667, 0.2601], ["H", 0.6667, 0.1667, 0.2601], ["H", 0.8333, 0.5, 0.2601], ["H", 0.0, 0.8333, 0.2601], ["H", 1.0, 0.3333, 0.2601], ["O", 0.2424, 0.2001, 0.734], ["O", 0.0027, 0.5313, 0.6433], ["Ti", 0.4924, 0.0343, 0.7228], ["O", 0.4985, 0.1859, 0.6989], ["O", 0.2161, 0.4319, 0.7022], ["Ti", 0.3644, 0.7761, 0.8312], ["Ti", 0.63, 0.3622, 0.835], ["O", 0.0087, 0.7912, 0.8455], ["O", 0.9722, 0.8935, 0.7013], ["O", 0.5373, 0.2182, 0.8568], ["Ti", 0.9899, 0.8025, 0.9471], ["O", 0.9827, 0.4129, 0.8144], ["O", 0.0643, 0.5755, 0.8658], ["O", 0.8751, 0.9776, 0.8749], ["Ti", 0.6581, 0.2389, 0.7749], ["Ti", 0.4012, 0.8595, 0.9324], ["La", 0.189, 0.8996, 0.8823], ["Ti", 0.3236, 0.3954, 0.7264], ["O", 0.8467, 0.1547, 0.9604], ["O", 0.922, 0.174, 0.7093], ["O", 0.0224, 0.6138, 0.6986], ["O", 0.0065, 0.1878, 0.9139], ["O", 0.8817, 0.6134, 0.802], ["O", 0.5579, 0.8885, 0.9152], ["O", 0.9578, 0.2424, 0.7689], ["O", 0.4636, 0.1119, 0.7606], ["La", 0.2126, 0.0501, 0.6862], ["O", 0.8007, 0.4001, 0.7596], ["Ti", 0.472, 0.1734, 0.9392], ["O", 0.362, 0.9173, 0.8505], ["O", 0.7384, 0.9073, 0.7199], ["O", 0.9262, 0.9779, 0.7578], ["Ti", 0.4961, 0.8365, 0.6637], ["O", 0.2584, 0.2002, 0.7978], ["Ti", 0.3024, 0.1377, 0.7665], ["O", 0.0445, 0.0327, 0.6475], ["O", 0.0561, 0.45, 0.9092], ["O", 0.3272, 0.1699, 0.9594], ["O", 0.6454, 0.8532, 0.6437], ["O", 0.8961, 0.6943, 0.7477], ["O", 0.8497, 0.2436, 0.8617], ["Ti", 0.8573, 0.8319, 0.7312], ["O", 0.3646, 0.5624, 0.9113], ["Ti", 0.9027, 0.4345, 0.8836], ["La", 0.0051, 0.375, 0.6784], ["La", 0.2909, 0.3219, 0.9212], ["O", 0.9498, 0.4511, 0.9617], ["O", 0.7088, 0.2043, 0.8098], ["O", 0.6664, 0.2968, 0.6451], ["O", 0.2667, 0.7425, 0.9045], ["Ti", 0.8026, 0.443, 0.9402], ["O", 0.2264, 0.4552, 0.7881], ["O", 0.8499, 0.6739, 0.6466], ["Ti", 0.9993, 0.6291, 0.829], ["Ti", 0.3623, 0.5217, 0.6667], ["O", 0.1912, 0.3676, 0.876], ["O", 0.1744, 0.9591, 0.7733], ["O", 0.377, 0.7153, 0.9588], ["O", 0.7464, 0.7721, 0.8192], ["Ti", 0.9831, 0.308, 0.9393], ["O", 0.1958, 0.3928, 0.6464], ["O", 0.1783, 0.708, 0.8123], ["O", 0.4817, 0.0134, 0.9614], ["O", 0.5133, 0.3952, 0.7434], ["Ti", 0.999, 0.6742, 0.6627], ["Ti", 0.5216, 0.6654, 0.9368], ["La", 0.6764, 0.5783, 0.782], ["Ti", 0.6479, 0.8606, 0.808], ["O", 0.4647, 0.8532, 0.7372], ["O", 0.038, 0.1886, 0.8327], ["O", 0.1578, 0.8284, 0.959], ["O", 0.8435, 0.6324, 0.9615], ["O", 0.143, 0.346, 0.96], ["O", 0.5701, 0.0037, 0.6878], ["O", 0.673, 0.6527, 0.7216], ["Ti", 0.8446, 0.096, 0.7431], ["O", 0.8707, 0.1884, 0.6467], ["O", 0.4845, 0.2969, 0.9141], ["O", 0.9701, 0.947, 0.9618], ["O", 0.3187, 0.611, 0.8505], ["O", 0.6373, 0.7727, 0.7699], ["O", 0.7623, 0.4594, 0.7066], ["Ti", 0.603, 0.4664, 0.711], ["O", 0.4878, 0.5244, 0.6431], ["O", 0.5681, 0.8623, 0.8435], ["O", 0.5829, 0.3366, 0.7954], ["O", 0.1714, 0.1142, 0.8793], ["La", 0.5845, 0.0491, 0.8725], ["O", 0.6866, 0.1164, 0.7465], ["Ti", 0.5312, 0.1467, 0.6621], ["O", 0.3726, 0.1505, 0.6465], ["La", 0.8095, 0.9568, 0.9263], ["O", 0.6408, 0.3204, 0.9613], ["O", 0.8012, 0.0313, 0.8062], ["O", 0.4286, 0.4181, 0.6927], ["La", 0.8472, 0.9926, 0.6722], ["O", 0.8103, 0.4795, 0.8519], ["O", 0.8012, 0.302, 0.9172], ["La", 0.003, 0.9795, 0.806], ["Ti", 0.8813, 0.224, 0.8239], ["O", 0.303, 0.942, 0.7178], ["O", 0.6601, 0.7064, 0.9105], ["O", 0.4062, 0.0223, 0.9113], ["La", 0.2951, 0.3906, 0.8305], ["O", 0.4478, 0.8168, 0.7959], ["O", 0.5636, 0.4851, 0.8383], ["O", 0.4815, 0.5098, 0.9584], ["O", 0.6557, 0.8066, 0.9621], ["La", 0.2569, 0.7958, 0.7639], ["Ti", 0.2253, 0.5615, 0.8874], ["Ti", 0.9097, 0.5489, 0.7335], ["O", 0.9763, 0.8296, 0.9101], ["La", 0.7704, 0.6972, 0.8683], ["O", 0.1514, 0.8298, 0.6483], ["Ti", 0.0336, 0.151, 0.8742], ["Ti", 0.0626, 0.4271, 0.7783], ["O", 0.4737, 0.9749, 0.6405], ["Ti", 0.5443, 0.7429, 0.7338], ["O", 0.4086, 0.567, 0.7441], ["O", 0.4744, 0.7018, 0.6907], ["O", 0.0752, 0.5613, 0.7517], ["O", 0.3479, 0.6784, 0.6449], ["O", 0.8481, 0.5425, 0.9062]]}, "definitions": "The barrier for holes is the channel's valence edge less the insulator's, and that for electrons is the insulator's conduction edge less the channel's. By our own rule, the glass's valence edge passes over one filled level for every 20 anions, which in oxides usually puts it 0.2 to 0.7 eV under the highest, and with nitrogen can put it further. Its conduction edge passes over up to as many empty levels that are spread over fewer than ten atoms.", "run_times": ["r²SCAN and HSE06 on the channel's crystal (4 atoms): 11 s on 16 vCPUs (Intel Xeon).", "melt, quench and vibrations of the glass with PET-MAD, 6 runs (97 atoms): 1,391 to 2,574 s each on 4 vCPUs (AMD EPYC, Intel Xeon).", "r²SCAN relaxation of the glass in the DFT code, 6 runs (97 atoms): 139 to 538 s each on 16 vCPUs (AMD EPYC, Intel Xeon).", "levels of the glass in the DFT code, once with HSE06 and twice with dielectric-dependent PBE0, 6 runs (97 atoms): 231 to 970 s each on 16 vCPUs (AMD EPYC, Intel Xeon).", "melt and quench of the insulator on the channel with PET-MAD, 10 runs (291 atoms): 778 to 7,437 s each on 16 vCPUs (AMD EPYC, Intel Xeon).", "r²SCAN relaxation of the stack in the DFT code, 10 runs (381 atoms): 522 to 970 s each on 16 vCPUs (AMD EPYC, Intel Xeon)."]}